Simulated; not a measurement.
{"formula": "SrCaCuAu", "space_group": "Amm2", "property": "orbital make-up of the electronic states", "method": {"name": "r²SCAN, with Löwdin's projections of the states", "program": "our DFT code", "known_error": "In our tests on 61 crystals, our DFT code and VASP agreed within 0.05 eV on a centre and 1 point on a share nine times in ten, but another choice of orbitals often changes a share by 10 to 60% of itself, and typically moves a centre by 0.1 eV, or by 0.3 for an early metal's d and 0.7 for a metal's p."}, "notes": ["Our DFT code projects the states on free atoms' orbitals, made orthogonal by Löwdin's method, and our own script averages over energy, so counts and shares are approximate.", "A shell's centre is the mean energy of the middle 80% of its filled states, over all its element's atoms, and its marks are the means around their 10% and 90% points. Its count includes its share of the bonds, so a formally empty shell has one too.", "Energies are from the Fermi level, and states are counted down to −12 eV. A shell may have gaps between its marks, so its centre is a mean and needn't be a level. Weight in a distant band can pull a mark far out, and the centre too.", "Densities of states are of both spins, and are converged to about 5%, except beside narrow peaks and in dips. Those at the Fermi level are averaged over about 0.1 eV, so beside a steep edge they take in its tail.", "The empty d shells of Sr and Ca are projected on for the shares, and not for the counts.", "The d shells of Sr and Ca are wide enough to take in part of the neighbours' states, so their weight at the Fermi level can be too high.", "These states are calculated without spin–orbit coupling, which would split Au 5d."], "caution": "Some of these results are doubtful; see the notes after them.", "structure": {"cell": {"a": 4.474, "b": 4.292, "c": 11.114}, "sites": [["Sr", "2a", 0, 0, 0], ["Ca", "2b", 0.5, 0, 0.2832], ["Cu", "2a", 0, 0, 0.7103], ["Au", "2b", 0.5, 0, 0.5835]], "relaxed_in": "r²SCAN", "starting_structure": "a calculated one from the Alexandria database"}, "values": {"filled_shells": {"Cu 3d": {"electrons_per_atom": 9.9, "centre_eV": -2.81, "lower_mark_eV": -3.5, "upper_mark_eV": -2.5}, "Au 5d": {"electrons_per_atom": 9.8, "centre_eV": -5.01, "lower_mark_eV": -5.3, "upper_mark_eV": -4.2}}, "states_at_the_fermi_level_per_eV_per_atom": 0.59, "mean_states_per_eV_per_atom_in_ranges_from_the_fermi_level": {"−1.5 to 0 eV": 0.32, "−0.3 to 0 eV": 0.44, "0 to 0.3 eV": 0.6, "0 to 1.5 eV": 0.79}, "shares_at_the_fermi_level_percent": {"Sr 4d": 31, "Ca 3d": 22, "Cu 3d": 3, "Au 5d": 2, "the rest": 42}, "states_at_the_fermi_level_per_eV_per_atom_of_its_element": {"Sr 4d": 0.72, "Ca 3d": 0.52, "Cu 3d": 0.059, "Au 5d": 0.052}}, "ground_state": {"method": "r²SCAN", "program": "our DFT code", "energy_above_hull_meV_per_atom": 40, "magnetic_order": "none"}, "notes_on_the_results": {"notes": ["Within 1.5 eV of the Fermi level the density of states, per eV and atom and averaged over about 0.1 eV, is highest (1.18) at +1.45 eV. Within 1.5 eV of the Fermi level it is lowest (0.12) at −1.45 eV.", "The rest of the states lies in shells that aren't named, such as most elements' outer s, or in no orbital, as between the atoms. At the Fermi level it is so large that the named shells are a poor description. Most metals' empty p shells aren't projected on, so their neighbours' counts and shares take in part of that weight."]}, "run_times": {"this_property": ["Our DFT code, r²SCAN single point with density of states, 2 runs (4 atoms, 648 k-points, 3,840-point k-mesh for the density of states): 25 to 30 s each on 16 vCPUs (AMD EPYC).", "Of these, the runs added for the analysis of the shells (methods run: r²SCAN) used 8.0 vCPU-minutes.", "Of these, the runs added for the analysis of the Fermi level (methods run: r²SCAN) used 6.7 vCPU-minutes.", "A calculation may also rest on runs that weren't added for it."]}}